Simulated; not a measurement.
{"formula": "TlAg2OsCl8", "space_group": "P-1", "property": "relaxed structure and formation energy", "method": {"name": "r²SCAN+rVV10", "program": "our DFT code"}, "notes": ["The values with spin–orbit coupling rest on a further run, with no atom moved and the spins started along c. All the others leave it out. In our tests on six compounds, our DFT code and VASP differed by 0.01 eV per atom on average in the coupling's effect on the formation energy.", "The hull is built from a list of measured and predicted phases of these elements, in the same method. Most of those were relaxed by a learned potential and then loosely by DFT, which in a few left the potential's cell as it was.", "In our tests the cohesive energies of 22 transition metals missed by 0.4 eV per atom on average, and a compound carries its elements' errors in proportion.", "Without spin–orbit coupling, which lowers free atoms of Tl, Pb, Bi and Po, the cohesive energy is too high.", "A label such as Cl1 counts that element's sites, in the structure's order.", "The formation energy is relative to hcp Tl, fcc Ag, hcp Os and Cl₂ molecules.", "Our list of phases has no other structure of this formula, so none was compared.", "Its gap is called direct or indirect in the zone of the magnetic cell, which is twice as large as the crystal's primitive cell and folds its bands.", "Without a U, the gap in r²SCAN+rVV10 of a compound with moments on an open d shell can be several times too narrow.", "The magnetic orders were compared without spin–orbit coupling, which is strong on Os, and can change which is lowest.", "r²SCAN+rVV10 can choose the wrong magnetic order, or give one to a crystal that really has none."], "caution": "Some of these results are doubtful; see the notes after them.", "values": {"formation_energy_eV_per_atom": -0.756, "energy_above_hull_meV_per_atom": 49, "cohesive_energy_eV_per_atom": 3.07, "band_gap_eV": 0.07, "gap_is_direct": true, "least_direct_gap_eV": 0.07, "density_g_per_cm3": 5.11, "volume_Å3_per_atom": 24.2, "magnetic_order": "antiferromagnetic", "kind_of_order_is_decided_in_this_method": true, "net_moment_μB_per_formula_unit": 0.0, "formation_energy_with_spin_orbit_eV_per_atom": -0.741, "band_gap_with_spin_orbit_eV": 0.0, "dimensions_of_bonding": 3, "is_polar": false, "nearest_neighbours_Å": {"Os–Cl": 2.3, "Ag–Cl": 2.51, "Tl–Cl": 3.16}, "neighbours": {"Tl": "8 Cl (6 at 3.16 to 3.27 and 2 at 3.68 Å) [4 more Cl at 3.87 to 3.97 Å]", "Ag": "7 Cl at 2.51 to 3.34 Å [1 more Cl at 3.76 Å]", "Os": "6 Cl (2 at 2.30 and 4 at 2.32 Å) [OsCl₆ octahedron]", "Cl1": "1 Os at 2.32 Å, 2 Ag at 3.06 and 3.34 Å and 2 Tl at 3.27 and 3.68 Å", "Cl2": "1 Os at 2.30 Å, 1 Tl at 3.16 Å and 1 Ag at 3.23 Å", "Cl3": "1 Os at 2.32 Å and 2 Ag at 2.66 and 2.82 Å", "Cl4": "2 Ag at 2.51 and 2.55 Å (89° apart) and 1 Tl at 3.22 Å"}, "shortest_distances_of_other_pairs_Å": {"Ag–Ag": 3.55, "Ag–Os": 3.81}, "lowest_mixture_of_other_formulas": [{"formula": "Tl2OsCl6", "space_group": "I4/mmm", "share_of_atoms": 0.375, "formation_energy_eV_per_atom": -1.005, "structure_is_by_analogy": true}, {"formula": "AgOsCl6", "space_group": "P4_2/m", "share_of_atoms": 0.333, "formation_energy_eV_per_atom": -0.704, "structure_is_by_analogy": true}, {"formula": "Ag3Cl4", "space_group": "P-1", "share_of_atoms": 0.292, "formation_energy_eV_per_atom": -0.66, "structure_is_by_analogy": true}], "energy_above_that_mixture_meV_per_atom": 49}, "structure": {"cell": {"a": 6.338, "b": 6.204, "c": 8.432, "alpha": 118.2, "beta": 90.23, "gamma": 95.45}, "sites": [["Tl", "1a", 0, 0, 0], ["Ag", "2i", 0.4764, 0.7482, 0.2188], ["Os", "1b", 0, 0, 0.5], ["Cl", "2i", -0.0085, 0.6717, 0.2107], ["Cl", "2i", 0.1688, 0.7793, 0.6082], ["Cl", "2i", 0.3246, 0.1596, 0.4524], ["Cl", "2i", 0.4708, 0.2906, 0.0929]], "relaxed_in": "r²SCAN+rVV10", "before_relaxation": {"source": "a calculated one from the Alexandria database", "space_group": "P-1", "cell": {"a": 6.247, "b": 7.055, "c": 8.979, "alpha": 112.55, "beta": 90.37, "gamma": 98.21}, "sites": [["Tl", "1a", 0, 0, 0], ["Ag", "2i", 0.4945, 0.6694, 0.1933], ["Os", "1b", 0, 0, 0.5], ["Cl", "2i", 0.0812, 0.7597, 0.2496], ["Cl", "2i", 0.1464, 0.8177, 0.6306], ["Cl", "2i", 0.3361, 0.2043, 0.5211], ["Cl", "2i", 0.4708, 0.2696, 0.0654]]}}, "notes_on_the_results": {"notes": ["DFT reaches this structure both by itself and after a learned potential has taken the relaxation's first steps. No distortion of lower symmetry was looked for, except any that an order of spins or orbitals brings, so the crystal may be unstable against one.", "The crystal's relaxation moved far from the starting structure.", "Through its 8 Cl, Tl shares faces with 2 Ag, edges with 2 Tl, 2 Ag and 2 Os, and corners with 4 Ag and 2 Os. Through its 7 Cl, Ag shares faces with 1 Tl and 1 Os, edges with 1 Tl, 2 Ag and 1 Os, and corners with 2 Tl and 2 Ag. Through its 6 Cl, Os shares faces with 2 Ag, edges with 2 Tl and 2 Ag, and corners with 2 Tl.", "With spin–orbit coupling any gap is at most 0.02 eV."], "on_the_method": {"known_error": "On compounds with a large volume per atom in our tests, it missed measured formation enthalpies by 0.06 eV per atom and volumes by 1.7% on average. Its competing phases and elements may have used any of our builds. Put on one zero, their energies agreed within 0.13 meV per atom in nine of ten, but about one magnetic run in fifty ended in another state."}}, "run_times": {"relaxation_and_ground_state": ["The learned potential PET-MAD, first guess at the structure, which DFT may not use (12 atoms): 25 s on 4 vCPUs (AMD EPYC).", "Our DFT code, r²SCAN+rVV10 single point, 24 runs: from 9 s to 43 s (both of those: 24 atoms, 56 k-points, spin-polarised, light settings) on 16 vCPUs, summing to 9.0 min.", "Our DFT code, r²SCAN+rVV10 relaxation, 6 runs (spin-polarised): from 15 s (12 atoms, 60 k-points, 2 steps) to 2.9 min (24 atoms, 168 k-points, 7 steps) on 16 vCPUs (Intel Xeon), summing to 7.5 min.", "Our DFT code, r²SCAN+rVV10 single point with band energies, 3 runs (24 atoms, spin-polarised): from 55 s (48 k-points, bands at 11 k-points) to 3.7 min (168 k-points, bands at 197 k-points) on 16 vCPUs (Intel Xeon), summing to 6.1 min.", "Our DFT code, r²SCAN+rVV10+SOC single point with band energies (24 atoms, 48 k-points, bands at 11 k-points): 2.6 min on 16 vCPUs (Intel Xeon).", "Together these used 6.8 vCPU-hours."]}}